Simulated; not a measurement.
{"property": "XPS core-level shifts at a defect", "host": "4H-SiC", "formula": "SiC", "space_group": "P6_3mc", "defect": "an interstitial Si", "symbol": "Si_i(+4)", "charge": 4, "series": ["Core-level shifts of the host's atoms around native defects in 4H-SiC"], "method": "Every value is calculated by DFT, and not measured, in the plane-wave PAW program VASP 6.6.1. The cell has 160 sites, on a lattice from r²SCAN in our DFT code, with one mean-value k-point, a cutoff of 410 eV and the PAW files C and Si_GW. The start is the lowest state of this charge in an earlier search of many sites, shapes and spins, in r²SCAN and HSE06. Its relaxation is in the meta-GGA r²SCAN, as a closed shell. That state's bonds, charges and core levels are used to choose at most three atoms, within 5.5 Å of the defect. On that structure, r²SCAN, the screened hybrid HSE06 and the GGA PBEsol give each one's binding energy as the difference of two total energies (ΔSCF), without and with a whole core hole. Its electron leaves the cell, the valence electrons relax, and the atoms and the other core electrons are held. The hole has no spin, and there is no spin–orbit coupling. Such an energy holds a constant of the PAW file, so only its shift is given, from a reference in the same supercell. Our own code aligns each cell with the perfect one by its far atoms' core levels, and takes out the potential of a charged defect's images, as Kumagai and Oba's point charges (Phys. Rev. B 89, 195205) in the crystal's calculated static permittivity. Bader charges are from critic2, with the smooth valence density summed in the whole density's basins, so they can differ from all-electron ones. The warm-ups start from neutral atoms' density, which in a charged cell draws a harmless warning from VASP's mixer (BRMIX).", "definitions": "A positive shift is to a higher binding energy. It's that between two peaks of one sample, with one Fermi level, in the limit of few defects. A defect that moves the Fermi level also moves all the peaks together, which isn't counted. A charged defect's own potential is counted, with no screening by free carriers or by a nearby defect of the other sign. The initial-state part is from the Kohn–Sham core level in the ground state, and the screening part is the rest, which is negative where the electrons screen the hole better than at the reference. The final state is the one that an SCF with a closed shell reached, and there are no satellites, widths or intensities. Few atoms lie beside a dilute defect, so a shift doesn't show that its peak could be seen. A small v is a vacancy.", "lab_check": "This method missed its lab check, whose mark was a mean miss of 25%. On 36 shifts of a host's atom with one or two known bonds changed, r²SCAN's mean miss was 0.63 eV, or 56% of the measured shifts' mean size (59% in HSE06 and 52% in PBEsol). Of the 34 that were measured at 0.3 eV or more, it gave 33 the right sign and 1 almost no shift, but it gave the smaller shift of Si–H in silicon the wrong sign. All are lines of O, C, Si, Ge or As, so no metal's line was checked, and none was measured at a lone defect in a bulk crystal. They are of the same bond at a surface, at an interface or in a film, where its strain, screening and charge differ. Our shift was too large in 13 of the 14 where our defect was charged (mostly O–H), and too small in 15 of the 22 where it was neutral. On 6 shifts between two forms of a guest, mostly in heavily doped or implanted samples, r²SCAN's mean miss was 2.55 eV (89%), with every sign right. Most of that miss is from two shifts in SiO₂ between forms of opposite charge, which it made about 2.5 times too large.", "known_error": "In our tests in r²SCAN, a cell about twice as large moved 35 shifts at 16 charged defects by a mean 0.02 eV (1.5% of their mean size) and at most 0.08, and 12 shifts at 6 neutral ones by a mean 0.04 eV (6%) and at most 0.15, at a deep defect in silicon. A cutoff of 600 eV with harder PAW files for the light elements moved 20 shifts by a mean 0.01 eV (0.7%). Like atoms' core levels in the perfect cells differ by up to 0.04 eV, and mostly by under 0.01, so a shift of under 0.1 eV means little. Searching 47 defects again, with three times the random moves, found a state that was over 0.1 eV lower at 5 of their 154 stable charges (3%), all in oxides.", "notes": ["In our tests on a few gas molecules, the frozen core of this PAW file for Si made Si 2p shifts about 10% larger than all-electron ΔSCF's in PySCF with bonds to F or Cl, and about 20% with bonds to O."], "lines": [{"line": "Si 2p", "atom": "Si1", "which": "part of the defect itself, on no site of Si's own or sharing one", "neighbours_in_r²SCAN": "4 C at 1.82 to 1.83 Å and 6 Si at 2.39 to 2.40 Å", "Bader_charge_in_r²SCAN_e": 2.9, "against": "the mean line of Si's sites in the perfect crystal", "shift_eV": {"r²SCAN": 3.58, "HSE06": 3.66, "PBEsol": 3.34}, "agreement_between_methods": "The three methods agree on the sign. They span 0.32 eV, or 9% of their mean size.", "parts_in_r²SCAN_eV": {"initial_state": 3.66, "screening": -0.08}, "alignment_and_images_included_in_r²SCAN_eV": 1.45, "reference_sites_in_r²SCAN": [{"share": 0.5, "neighbours": "4 C at 1.88 to 1.89 Å", "Bader_charge_e": 2.74, "shift_from_the_mean_eV": -0.02}, {"share": 0.5, "neighbours": "4 C at 1.89 to 1.90 Å", "Bader_charge_e": 2.73, "shift_from_the_mean_eV": 0.02}]}, {"line": "C 1s", "atom": "C5", "which": "the C whose bonds the defect changes most, or one of several such, which is on or near a site of its own, 1.8 Å from the nearest part of the defect", "neighbours_in_r²SCAN": "5 Si at 1.83 to 2.02 Å", "Bader_charge_in_r²SCAN_e": -2.87, "against": "the line of C on the same kind of site in the perfect crystal", "shift_eV": {"r²SCAN": 2.98, "HSE06": 3.0, "PBEsol": 2.86}, "shift_from_the_mean_line_of_all_its_sites_eV": {"r²SCAN": 2.96, "HSE06": 2.97, "PBEsol": 2.84}, "agreement_between_methods": "The three methods agree on the sign. They span 0.14 eV, or 5% of their mean size.", "parts_in_r²SCAN_eV": {"initial_state": 3.15, "screening": -0.17}, "alignment_and_images_included_in_r²SCAN_eV": 1.42, "reference_sites_in_r²SCAN": [{"is_this_atom's": true, "share": 0.5, "neighbours": "4 Si at 1.88 to 1.90 Å", "Bader_charge_e": -2.73, "shift_from_the_mean_eV": -0.03}, {"share": 0.5, "neighbours": "4 Si at 1.89 Å", "Bader_charge_e": -2.73, "shift_from_the_mean_eV": 0.03}]}], "structure_in_r²SCAN": {"shape": "One Si lies between the sites, with 4 C at 1.82 to 1.83 Å and 6 Si at 2.39 to 2.40 Å.", "largest_force_eV_per_Å": 0.01, "triplet_above_the_closed_shell_at_this_structure_and_k_point_eV": 2.63, "nearest_and_most_shifted_atoms": {"columns": "atom, x, y and z (Å from the defect's middle), Bader charge (e), and initial-state shift (eV; C 1s and Si 2p) from its own site in the perfect crystal, or for one of the defect's own atoms from its reference", "rows": ["Si1 0.000 0.000 0.000 +2.90 +3.66", "C2 0.002 -1.720 0.609 -2.85 +3.15", "C3 -1.488 0.862 0.609 -2.85 +3.15", "C4 1.490 0.860 0.609 -2.85 +3.14", "C5 0.000 0.001 -1.826 -2.87 +3.15", "Si6 0.005 1.945 1.389 +2.70 +2.35", "Si7 1.687 -0.970 1.388 +2.70 +2.35", "Si8 -1.685 -0.974 1.388 +2.70 +2.36", "Si9 -1.682 0.972 -1.398 +2.72 +2.39", "Si10 -0.001 -1.943 -1.398 +2.71 +2.39", "Si11 1.686 0.974 -1.396 +2.71 +2.39", "C12 0.003 3.593 0.629 -2.73 +1.52", "C13 1.571 -2.687 -1.900 -2.73 +1.53", "C14 3.113 -1.794 0.628 -2.73 +1.52", "C15 -3.115 -0.013 -1.898 -2.73 +1.53", "C16 -1.543 2.706 -1.900 -2.73 +1.53"]}, "primitive_cell_Å": ["3.0779 0.0000 0.0000", "-1.5390 2.6655 0.0000", "0.0000 0.0000 10.0772"], "supercell_matrix": [[0, 4, 0], [2, -1, -1], [-5, -2, 0]], "nearest_image_Å": 12.3}, "run_times": ["r²SCAN relaxation in VASP, with core levels and a triplet's single point (161 atoms): 606 s on 16 vCPUs (AMD EPYC).", "r²SCAN relaxation of the perfect cell in VASP, with core levels and Bader charges (160 atoms): 369 s on 16 vCPUs (AMD EPYC).", "r²SCAN single point in VASP, and its Bader charges in critic2, 2 runs (160 to 161 atoms): 180 to 228 s each on 16 vCPUs (AMD EPYC).", "r²SCAN single points without a core hole and with each, in VASP, from a semilocal warm-up, 3 runs (160 to 161 atoms): 379 to 814 s each on 16 vCPUs (AMD EPYC).", "HSE06 single point without a core hole, in VASP, from a semilocal warm-up, 2 runs (160 to 161 atoms): 545 to 651 s each on 16 vCPUs (AMD EPYC, Intel Xeon).", "HSE06 single point with a core hole, in VASP, from a semilocal warm-up, 6 runs (160 to 161 atoms): 397 to 755 s each on 16 vCPUs (AMD EPYC, Intel Xeon).", "PBEsol single points without a core hole and with each, in VASP, from a semilocal warm-up, 3 runs (160 to 161 atoms): 191 to 485 s each on 16 vCPUs (AMD EPYC).", "PBEsol single point without a core hole, in VASP, from a semilocal warm-up (160 atoms): 72 s on 16 vCPUs (AMD EPYC)."]}